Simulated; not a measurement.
{"series": "Knocking atoms off a rearranged form of amorphous Al₂O₃ with OH, then modified (added HF: 6 in the cell, or 5.4 per nm²), along the normal", "what_changes": "the kicked atoms", "about": "These values are gathered from the members' own records, and the series may have further members that aren't given here. A pair of members is compared in the methods that have both. The methods disagree on it if two put it in opposite orders, each by more than any stated margin, and it's otherwise too close to tell if one is within that margin. Signs are counted likewise. A percentage is null where the mean size is within the margin. Agreement between methods doesn't show that they're right.", "quantities": [{"quantity": "the least kick that takes it off, in eV", "methods_and_checks": ["Molecular dynamics in r²SCAN in VASP, on few k-points, with each threshold found to within 3%. Where surfaces are compared, each has one site, chosen for its few bonds to the host, and beside a foreign atom if any is. It needn't be the easiest site. A group's atoms all get the same velocity, and the threshold for a recoil of just one of them could be quite different. A sample was searched again in other functionals. Three thresholds in r²SCAN were checked against electron-beam damage. A threshold's largest part is the energy to free an atom, which was checked by 24 elements' cohesive energies, without zero-point or spin–orbit terms. In r²SCAN those are a mean of 0.36 eV (6%) off, and the differences between elements 0.51 eV (25%), of which 94% have the right sign. The three thresholds meet the marks that were set beforehand, and those differences miss theirs, of 20%. Neither check has a surface of this sort, so it's unchecked."], "members": [{"member": "AlF₂ from atom 85, with 3 bonds to F and O", "note": "AlF₃(OH₂) leaves. After a weaker kick it comes back while moving fast sideways, and might then bounce off. Its own record lists doubts.", "r²SCAN": 9.85}, {"member": "H₂O from atom 105, with 0 bonds to the rest", "note": "Its own record lists doubts.", "r²SCAN": 1.12}]}, {"quantity": "the frozen removal energy, in eV", "methods_and_checks": ["In VASP, on few k-points. The energy to take the kicked atoms far away with every atom frozen, theirs and the slab's, as single points on the r²SCAN structure. The slab and the free atoms are each neutral, and each the lowest that a few starting spins led to. The other methods start from r²SCAN's electronic states, and only rVV10 has long-range dispersion. Nothing relaxes, so it's more than a desorption energy. It can't be measured."], "members": [{"member": "AlF₂ from atom 85, with 3 bonds to F and O", "note": "Its own record lists doubts.", "r²SCAN": 9.59, "r²SCAN+rVV10": 9.81, "PBEsol": 9.16, "RPBE": 7.87, "HSE06": 9.67}, {"member": "H₂O from atom 105, with 0 bonds to the rest", "note": "Its own record lists doubts.", "r²SCAN": 1.21, "r²SCAN+rVV10": 1.33, "PBEsol": 1.25, "RPBE": 0.78, "HSE06": 1.1}], "agreement": {"margin": 0.1, "all methods": {"on_each_member's_sign": {"agree": 2, "disagree": 0}, "on_each_pair's_order": {"agree": 1, "disagree": 0}}, "r²SCAN+rVV10 against r²SCAN": {"on_each_member's_sign": {"agree": 2, "disagree": 0}, "on_each_pair's_order": {"agree": 1, "disagree": 0}, "mean_difference": 0.17, "mean_absolute_difference_as_percent_of_the_mean_size": 3.1, "mean_absolute_difference_in_changes_between_members_as_percent_of_their_mean_size": 1.2}, "PBEsol against r²SCAN": {"on_each_member's_sign": {"agree": 2, "disagree": 0}, "on_each_pair's_order": {"agree": 1, "disagree": 0}, "mean_difference": -0.195, "mean_absolute_difference_as_percent_of_the_mean_size": 4.4, "mean_absolute_difference_in_changes_between_members_as_percent_of_their_mean_size": 5.6}, "RPBE against r²SCAN": {"on_each_member's_sign": {"agree": 2, "disagree": 0}, "on_each_pair's_order": {"agree": 1, "disagree": 0}, "mean_difference": -1.07, "mean_absolute_difference_as_percent_of_the_mean_size": 19.9, "mean_absolute_difference_in_changes_between_members_as_percent_of_their_mean_size": 15.4}, "HSE06 against r²SCAN": {"on_each_member's_sign": {"agree": 2, "disagree": 0}, "on_each_pair's_order": {"agree": 1, "disagree": 0}, "mean_difference": -0.015, "mean_absolute_difference_as_percent_of_the_mean_size": 1.8, "mean_absolute_difference_in_changes_between_members_as_percent_of_their_mean_size": 2.3}}}]}